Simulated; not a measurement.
{"formula": "Y3IrO6", "space_group": "R-3", "property": "point defect", "of": {"defect": "Y on Ir's site", "site": ["Ir", "3b", 0, 0, 0.5]}, "method": {"name": "r²SCAN supercell at one k-point, searched from several starting structures in PBEsol, corrected for its size, and set against HSE06's band edges", "program": "VASP 6.6.1, with our DFT code for the band edges and the permittivity, and pydefect 0.10.1 for the correction", "known_error": "This sort of defect wasn't checked systematically, but donors' levels deeper than 0.1 eV were 0.4 eV from measured ones on average, and anion vacancies' 0.6 eV; formation energies were 0.5 eV off for Schottky and Frenkel pairs, nearly all in halides, and a like calculation of neutral oxygen vacancies was 0.8 eV off."}, "notes": ["The band edges are HSE06's, by our DFT code, 3.9 eV apart. Aligned by the mean electrostatic potential, HSE06's valence-band top lies 0.87 eV below r²SCAN's, and its conduction-band bottom 0.56 eV above r²SCAN's, whose gap is 2.42 eV with the supercell's settings. These values leave out spin–orbit coupling, which narrows the ground state's gap by 0.21 eV. Unless it is said below, a deep level stays put while those edges move, so its depth changes by that edge's shift.", "An electron that might trap itself beside it wasn't sought. Only the nearest neighbours are listed, so longer bonds may be left out.", "The remaining notes are on the crystal's structure and ground state.", "In our tests on compounds of Rh, Ir, Pd, Pt or Au with oxygen or a halogen, the gap in r²SCAN was typically 30 to 50% narrower than HSE06's, which may itself be too wide.", "With spin–orbit coupling a gap in r²SCAN is usually too narrow, so it needn't be nearer the real one than the gap without."], "caution": "Some of these results are doubtful; see the notes after them.", "values": {"stable_charges": null, "transition_levels": null, "formation_energy_with_fermi_level_at_valence_band_top_eV": null, "formation_energy_with_fermi_level_in_mid_gap_eV": null}, "structure": {"cell": {"a": 9.669, "c": 9.996}, "sites": [["Y", "18f", 0.0464, 0.267, 0.1865], ["Ir", "3a", 0, 0, 0], ["Ir", "3b", 0, 0, 0.5], ["O", "18f", 0.0305, 0.197, 0.8939], ["O", "18f", 0.0366, 0.2094, 0.4017]], "relaxed_in": "r²SCAN", "starting_structure": "a calculated one from the Alexandria database"}, "ground_state": {"method": "r²SCAN", "program": "our DFT code", "energy_above_hull_meV_per_atom": 78, "magnetic_order": "none"}, "notes_on_the_results": {"notes": ["Charges from +2 to −2 were calculated, in a supercell of 60 atoms whose images lie 9.7 Å apart. There, at one mean-value k-point, away from Γ, VASP relaxed 16 defect structures with PBEsol, and then, with r²SCAN, the best at each charge that the defect held. A relaxation stops, often at its first step in the second functional, once it is predicted to gain under 4 meV more in the first or 8 meV in the second, and that gain is counted. One that runs out of steps may have up to 50 meV left. The size correction (after Kumagai and Oba) uses a static permittivity of 13.2 to 13.6 by axis. Of two sites it is on the one that is lowest at a charge of 0, by 2.71 eV in PBEsol. Its other charges were started only there, and on another site its levels may differ.", "The defect's levels aren't settled, since at a charge of −2 the whole cell rearranged. Started from the same rearrangement, the perfect supercell gains nothing that matters in PBEsol, so the rearrangement is the defect's own, and reaches too far for this cell.", "The study goes on without counting those runs of the defect, so none of the numbers below is settled. That leaves no calculated state at a charge of −2, though one there may be stable. It may lie far lower, so any formation energy below may be far too high, and any charge beyond those that were calculated is a guess. As the Fermi level rises through the gap, the defect's charge goes from +1 to 0, then −1. (+1/0) lies 0.68 eV above the valence-band top and 3.17 eV below the conduction-band bottom: its hole traps itself on a single Ir (one with 6 O neighbours). That comes from the closed shell's own orbital, counted from the band edge, which avoids the self-interaction that spreads such a carrier. This level moves with that edge, so HSE06's shift is no part of its depth. This study doesn't try the perfect crystal, which may trap a hole as deeply by itself. (0/−1) lies 2.63 eV above the valence-band top and 1.22 eV below the conduction-band bottom.", "At a charge of 0, it has 6 O at 2.25 Å, where Ir had 6 O at 2.11 Å. At a charge of −1, with one unpaired electron and 67% of the atoms' spin on one Ir, it has 6 O at 2.21 to 2.25 Å, where Ir had 6 O at 2.11 Å. At a charge of +1 the defect has the trapped hole. 73% of its orbital is on one Ir. The Ir's 6 bonds to O, of 2.11 Å, shorten by between 0.02 and 0.09 Å.", "Formation energy, not settled: −1.19 eV with the Fermi level in mid-gap (−1.86 eV at the valence-band top and −2.41 eV at the conduction-band bottom), under the conditions of growth that favour the defect most, with chemical potentials, counted from the elements at 0 K, of −7.44 eV for Y and 0.00 eV for Ir, in equilibrium with elemental Ir, solid Y₂O₃ from the Materials Project and solid Y₂Ir₂O₇ from the Materials Project. Where the energy is below zero, the defect would form until it had moved the Fermi level. These energies put the crystal 78 meV per atom above its competing phases of other formulas, so it is taken as level with them, which narrows the chemical potentials' range or fixes them.", "At a charge of −1 the defect can capture a hole from the valence-band top, which frees 2.63 eV. Its luminescence isn't settled, since with the atoms held the charge of 0 didn't stay on the defect, so these numbers are only for information. The atoms then move, by 2.5 amu^½ Å in mass-weighted distance, and give 1.38 eV to phonons, so the emission peaks at 1.25 eV. Of that relaxation, 0.14 eV is the correction for the cell's size, mostly for the ions' polarisation beyond it. The motion and its forces are only those within the cell. By the forces that set off that motion, the phonons' mean energy is 55 meV, and so the Huang–Rhys factor is 25. That makes the band 0.65 eV wide at half its height in the cold, and 0.73 eV at 300 K. The two states' parabolas cross 0.28 eV up, which is the classical barrier to capture without light. Any error in HSE06's gap passes into these energies.", "At a charge of −2 at least one starting structure didn't settle, or rearranged the whole cell, and is left out.", "These further numbers aren't settled. A state at a charge of −2 isn't counted, since the whole cell rearranged. If it is counted, then by r²SCAN's own states, at 0, −1 and −2, without the trapped one, (0/−2) lies 1.45 eV below the conduction-band bottom."]}, "run_times": {"this_property": ["Our DFT code, r²SCAN single point (20 atoms, 54 k-points): 11 s on 4 vCPUs (Intel Xeon 6975P-C).", "Our DFT code, HSE06 single point with band energies (20 atoms, 54 k-points, bands at 1 k-point): 72 s on 16 vCPUs (AMD EPYC).", "Our DFT code, r²SCAN single point with band energies (20 atoms, 81 k-points, bands at 4 k-points): 7 s on 4 vCPUs (AMD EPYC).", "Our DFT code, r²SCAN DFPT Γ-point phonons, permittivity and Born charges with their ground state (20 atoms, 54 k-points, further k-points of its own for the field's response): 2.7 min on 4 vCPUs (Intel Xeon 6975P-C).", "pydefect, finite-size charge corrections, 18 runs: 2 to 3 s each on 4 vCPUs (AMD EPYC), summing to 39 s.", "Its runs, timed or not, include those on the perfect crystal, and any on an element, but not those behind its hull of competing phases."]}}